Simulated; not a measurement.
{"formula": "SrTeSe2", "space_group": "Pm", "property": "point defect", "of": {"defect": "S on Se's site", "site": ["Se", "2c", 0.5133, 0.2546, 0.1405]}, "method": {"name": "HSE06 supercell at one k-point, with the atoms held where r²SCAN+rVV10 left them after a search in PBEsol, and corrected for its size", "program": "VASP 6.6.1, with our DFT code for the band gap and the permittivities, and pydefect 0.10.1 for the correction"}, "notes": ["Charges from +2 to −2 were calculated, in a supercell of 48 atoms whose images lie 11.5 Å apart. There, at one mean-value k-point, away from Γ, VASP relaxed 18 defect structures with PBEsol, and then, with r²SCAN+rVV10, the best at each charge that the defect held. A relaxation stops, often at its first step in the second functional, once it is predicted to gain under 4 meV more in the first or 8 meV in the second, and that gain is counted. One that runs out of steps may have up to 50 meV left. The size correction (after Kumagai and Oba) uses a static permittivity of 9 to 41 by axis. Of two sites it is on the one that is lowest at a charge of 0, by 0.08 eV in PBEsol. Its other charges were started only there, and on another site its levels may differ.", "An electron that might trap itself beside it wasn't sought. Only the nearest neighbours are listed, so longer bonds may be left out.", "The remaining notes are on the crystal's structure and ground state.", "Without spin–orbit coupling, a narrow gap in r²SCAN+rVV10 of a compound of Sb, Te, Hg or Tl can be too wide as well as too narrow.", "With spin–orbit coupling a gap in r²SCAN+rVV10 is usually too narrow, so it needn't be nearer the real one than the gap without."], "structure": {"cell": {"a": 4.434, "b": 7.746, "c": 7.077, "beta": 92.34}, "sites": [["Sr", "1a", 0, 0, 0], ["Sr", "1b", 0.0126, 0.5, 0.3013], ["Te", "1a", 0.2559, 0, 0.4734], ["Te", "1b", 0.3258, 0.5, 0.8731], ["Se", "2c", -0.0094, 0.25, 0.6492], ["Se", "2c", 0.5133, 0.2546, 0.1405]], "relaxed_in": "r²SCAN+rVV10", "starting_structure": "a calculated one from the Alexandria database"}, "values": {"host_band_gap_eV": 0.94, "stable_charges": [0], "transition_levels": []}, "ground_state": {"method": "r²SCAN+rVV10", "program": "our DFT code", "energy_above_hull_meV_per_atom": 56, "magnetic_order": "none"}, "notes_on_the_results": {"notes": ["VASP then ran HSE06 on one of the defect's structures and on the perfect cell, with the atoms held. Those are the states that were stable in r²SCAN or might become so, and the hybrid hasn't tested any other charge. The valence-band top is the perfect cell's highest level, moved by r²SCAN's step from its k-point to the true top, and the gap of 0.9 eV is HSE06's by our DFT code. These values leave out spin–orbit coupling, which narrows the ground state's gap by 0.12 eV.", "The defect is neutral at every Fermi level, with no level found in the gap. No positive state was found to be stable in the gap. No negative state was found to be stable in the gap.", "Counting from the valence-band top, the study from r²SCAN+rVV10's energies, in the same gap, has no level in the gap.", "At a charge of 0, it has 2 Te at 2.69 to 3.39 Å and 4 Sr at 3.02 to 3.11 Å, where Se had 2 Te at 2.79 to 3.31 Å and 4 Sr at 3.10 to 3.17 Å."], "on_the_method": {"known_error": "This sort of defect wasn't checked systematically, but donors' levels deeper than 0.1 eV were 0.3 eV from measured ones on average, and anion vacancies' 0.5 eV."}}, "run_times": {"this_property": ["Our DFT code, r²SCAN single point, 2 runs (8 atoms): 14 s (45 k-points) and 21 s (168 k-points) on 4 vCPUs (AMD EPYC).", "Our DFT code, r²SCAN single point with band energies (8 atoms, 90 k-points, bands at 176 k-points): 17 s on 16 vCPUs (AMD EPYC).", "Our DFT code, r²SCAN single point with band energies, 2 runs (8 atoms, 90 k-points): 19 s (bands at 20 k-points) and 25 s (bands at 30 k-points) on 4 vCPUs (AMD EPYC).", "Our DFT code, HSE06 single point with band energies (8 atoms, 72 k-points, bands at 4 k-points): 2.3 min on 16 vCPUs (AMD EPYC).", "Our DFT code, r²SCAN single point with band energies (8 atoms, 84 k-points, bands at 4 k-points): 17 s on 4 vCPUs (Intel Xeon).", "Our DFT code, r²SCAN DFPT Γ-point phonons, permittivity and Born charges with their ground state (8 atoms, 90 k-points, 420-point k-mesh for the density and further k-points of its own for the field's response): 90 s on 16 vCPUs (AMD EPYC).", "pydefect, finite-size charge corrections, 14 runs: 2 to 3 s each on 4 vCPUs (AMD EPYC), summing to 29 s.", "Its runs, timed or not, include those on the perfect crystal, and the semilocal search for the defect's structures."]}}